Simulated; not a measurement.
{"formula": "Sr2B2O5", "space_group": "P2_1/c", "property": "orbital make-up of the electronic states", "method": {"name": "r²SCAN, with Löwdin's projections of the states", "program": "our DFT code", "known_error": "In our tests on 61 crystals, our DFT code and VASP agreed within 0.05 eV on a centre and 1 point on a share nine times in ten, but another choice of orbitals often changes a share by 10 to 60% of itself, and typically moves a centre by 0.1 eV, or by 0.3 for an early metal's d and 0.7 for a metal's p."}, "notes": ["Our DFT code projects the states on free atoms' orbitals, made orthogonal by Löwdin's method, and our own script averages over energy, so counts and shares are approximate.", "A shell's centre is the mean energy of the middle 80% of its filled states, over all its element's atoms, and its marks are the means around their 10% and 90% points. Its count includes its share of the bonds, so a formally empty shell has one too.", "What a shell has below the lowest energy that is counted, as in the 2s bands of N, O and F, is left out, so its count can be short.", "Energies are from the valence-band top, and states are counted down to −12 eV. A shell may have gaps between its marks, so its centre is a mean and needn't be a level. Weight in a distant band can pull a mark far out, and the centre too.", "The shares of the highest filled and the lowest empty state are means over any states that are degenerate with them. Those within 0.3 eV can differ, since a flatter band nearby can outweigh that state.", "The empty d shell of Sr is projected on for the shares, and not for the counts.", "The d shell of Sr is wide enough to take in part of the neighbours' states, so its weight in the filled states can be too high.", "The remaining notes are on the crystal's structure and ground state.", "The gap in r²SCAN is typically 20 to 30% too narrow, by our tests."], "caution": "Some of these results are doubtful; see the notes after them.", "values": {"filled_shells": {"B 2p": {"electrons_per_atom": 1.1, "centre_eV": -4.07, "lower_mark_eV": -6.9, "upper_mark_eV": -2.5}, "O 2p": {"electrons_per_atom": 5.1, "centre_eV": -2.33, "lower_mark_eV": -5.4, "upper_mark_eV": -0.4}}, "shares_within_0.3_eV_of_the_valence_band_top_percent": {"O 2p": 95, "Sr 4d": 3, "the rest": 2}, "shares_within_0.3_eV_of_the_conduction_band_bottom_percent": {"Sr 4d": 8, "O 2p": 2, "B 2p": 1, "the rest": 89}, "shares_of_the_highest_filled_state_percent": {"O 2p": 96, "Sr 4d": 2, "the rest": 1}, "shares_of_the_lowest_empty_state_percent": {"Sr 4d": 6, "B 2p": 1, "O 2p": 1, "the rest": 92}}, "structure": {"cell": {"a": 7.768, "b": 5.337, "c": 11.877, "beta": 92.86}, "sites": [["Sr", "4e", 0.1186, 0.0459, 0.368], ["Sr", "4e", 0.376, 0.5883, 0.1604], ["B", "4e", 0.1602, 0.0451, 0.0837], ["B", "4e", 0.34, 0.5695, 0.4046], ["O", "4e", 0.0989, 0.5963, 0.6682], ["O", "4e", 0.1461, 0.2029, 0.5718], ["O", "4e", 0.2521, 0.6044, 0.5055], ["O", "4e", 0.3568, 0.1542, 0.8534], ["O", "4e", 0.3932, 0.7133, 0.8577]], "relaxed_in": "r²SCAN", "starting_structure": "a measured one from the Crystallography Open Database"}, "ground_state": {"method": "r²SCAN", "program": "our DFT code", "energy_above_hull_meV_per_atom": 3, "magnetic_order": "none"}, "notes_on_the_results": {"notes": ["The rest of the states lies in shells that aren't named, such as most elements' outer s, or in no orbital, as between the atoms. At the conduction-band bottom it is so large that the named shells are a poor description. Most metals' empty p shells aren't projected on, so their neighbours' counts and shares take in part of that weight.", "The remaining notes are on the crystal's structure and ground state.", "Learned potentials relaxed some other structures of this formula and put them higher, and DFT didn't calculate them, so one may still be lower."]}, "run_times": {"this_property": ["Our DFT code, r²SCAN single point with density of states, 2 runs (36 atoms, 60 k-points, 385-point k-mesh for the density of states): 69 to 71 s each on 16 vCPUs (AMD EPYC).", "Of these, the runs added for the analysis of the shells (methods run: r²SCAN) used 18 vCPU-minutes.", "Of these, the runs added for the analysis of the band edges (methods run: r²SCAN) used 19 vCPU-minutes.", "A calculation may also rest on runs that weren't added for it."]}}